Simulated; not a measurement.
{"formula": "YTiP", "space_group": "P4/nmm", "property": "Bader charges", "method": {"name": "r²SCAN, with Bader's analysis of the density", "program": "our DFT code", "known_error": "In our tests on over 100 crystals, our DFT code's and VASP's mean charges of an element differed by 0.01 e in the median, and by about 0.3 e at most, in perchlorates, where our DFT code's match a calculation with all the electrons."}, "notes": ["A Bader charge is not an oxidation state: in a salt it's usually smaller, and in an alloy it also counts how the atoms share the space.", "Our own script averages the atoms' charges, and gives any maximum of the density on a bond between two like atoms of a non-metal or metalloid to those atoms.", "Electrons between the atoms, as in an electride, count as an atom's unless the density has a maximum there.", "The remaining notes are on the crystal's structure and ground state.", "r²SCAN can give a metal moments that are too large, or that the real one lacks, and can choose the wrong order."], "values": {"mean_charges_e": {"Y": 1.41, "Ti": 0.79, "P": -2.18}, "mean_basin_volumes_Å3": {"Y": 17.3, "Ti": 13.0, "P": 26.3}, "electrons_outside_the_atoms_per_formula_unit": 0.02}, "structure": {"origin_choice": 2, "cell": {"a": 3.87, "c": 7.587}, "sites": [["Y", "2c", 0.25, 0.25, 0.3528], ["Ti", "2a", 0.75, 0.25, 0], ["P", "2c", 0.25, 0.25, 0.768]], "relaxed_in": "r²SCAN", "starting_structure": "a calculated one from the Open Quantum Materials Database"}, "ground_state": {"method": "r²SCAN", "program": "our DFT code", "energy_above_hull_meV_per_atom": 20, "magnetic_order": "ferromagnetic"}, "notes_on_the_results": {"notes": ["The density has maxima away from the nuclei, whose 0.02 electrons per formula unit belong to no atom."]}, "run_times": {"this_property": ["Our DFT code, r²SCAN single point with Bader charges (6 atoms, 784 k-points, spin-polarised): 61 s on 4 vCPUs (AMD EPYC)."]}}